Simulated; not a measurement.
{"formula": "CsGaHP3O10", "space_group": "P2/c", "property": "band gap under pressure", "method": {"name": "r²SCAN, from cells of slightly less and more volume with the shape and atoms relaxed, at 0 K", "program": "dft", "known_error": "In our tests of r²SCAN on nine mostly stiff crystals without moments, the gap's dE/d ln V was on average 1.0 eV from the measured one and its dE/dP 7 meV per GPa, though a soft crystal's error per GPa can be many times that."}, "notes": ["The remaining notes are on the crystal's structure and ground state.", "The gap in r²SCAN is typically 20 to 30% too narrow, by our tests."], "structure": {"cell": {"a": 8.82, "b": 4.989, "c": 11.838, "beta": 117.06}, "sites": [["Cs", "2e", 0, 0.4893, 0.25], ["Ga", "2b", 0.5, 0.5, 0], ["H", "2a", 0, 0, 0], ["P", "2f", 0.5, 0.2609, 0.25], ["P", "4g", 0.2771, 0.0003, 0.0058], ["O", "4g", 0.0868, 0.0569, 0.9506], ["O", "4g", 0.3081, 0.2948, 0.496], ["O", "4g", 0.3552, 0.185, 0.9455], ["O", "4g", 0.3563, 0.0659, 0.1559], ["O", "4g", 0.4226, 0.4146, 0.3195]], "relaxed_in": "r²SCAN", "starting_structure": "a measured one from the Crystallography Open Database"}, "values": {"gap_slope_with_pressure_meV_per_GPa": 88.7, "gap_slope_with_log_volume_eV": -4.15, "least_direct_gap_slope_with_log_volume_eV": -4.15, "hydrostatic_bulk_modulus_GPa": 46.8}, "ground_state": {"method": "r²SCAN", "program": "dft", "energy_above_hull_meV_per_atom": 0, "band_gap_eV": 5.86, "magnetic_order": "none"}, "notes_on_the_results": {"notes": ["With 2% less and more volume (steps of 0.02 in ln V), and the shape and atoms relaxed, the pressure changes by +0.97 and −0.90 GPa, which is a bulk modulus of 46.8 GPa. Each 1% of volume changes a by 0.38%, b by 0.31% and c by 0.23%, and the angles too.", "The r²SCAN gap changes by +81 meV when squeezed and by −85 meV when stretched, so dE/d ln V is −4.15 eV and dE/dP is 88.7 meV per GPa.", "The gap stays direct, so the least direct gap has nearly the same slope."]}, "run_times": {"this_property": ["r²SCAN relaxation in a fixed cell, 7 runs (32 atoms, 96 k-points): from 25 s (2 steps) to 73 s (6 steps) on 16 vCPUs (Intel Xeon), summing to 5.5 min.", "r²SCAN single point with band energies, 3 runs (32 atoms, 24 k-points): from 8 s (bands at 35 k-points) to 17 s (bands at 32 k-points) on 16 vCPUs, summing to 40 s.", "Together these used 99 vCPU-minutes."]}}